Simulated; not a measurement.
{"formula": "Ba3La2Ti2Nb2O15", "space_group": "P-3m1", "property": "lattice thermal conductivity", "of": {"temperature_K": 300}, "method": {"name": "harmonic phonons by finite displacements in r²SCAN", "program": "Our DFT code for the forces and phonopy 4.13 for the interpolation, with our own scripts for the force constants and sums", "known_error": "In our tests of r²SCAN, 11 of 136 crystals with a measured structure had an imaginary mode, and in 7 crystals whose lowest mode was at 20i to 73i cm⁻¹, VASP's lay within 9 cm⁻¹ of it."}, "notes": ["The remaining notes are on the crystal's structure and ground state.", "The gap in r²SCAN is typically 20 to 30% too narrow, by our tests."], "caution": "Some of these results are doubtful; see the notes after them.", "structure": {"cell": {"a": 5.666, "c": 11.586}, "sites": [["Ba", "1a", 0, 0, 0], ["Ba", "2d", "1/3", "2/3", 0.4231], ["La", "2d", "1/3", "2/3", 0.7877], ["Ti", "2d", "1/3", "2/3", 0.0976], ["Nb", "2c", 0, 0, 0.3078], ["O", "3e", 0.5, 0, 0], ["O", "6i", 0.169, 0.831, 0.1927], ["O", "6i", 0.1706, 0.8294, 0.6197]], "relaxed_in": "r²SCAN", "starting_structure": "a calculated one from the Materials Project"}, "values": {"conductivity_W_per_m_K": null}, "ground_state": {"method": "r²SCAN", "program": "our DFT code", "energy_above_hull_meV_per_atom": 28, "magnetic_order": "none"}, "notes_on_the_results": {"notes": ["No conductivity was calculated, since the Boltzmann equation needs every phonon to be real.", "There are imaginary modes at 4 of the 4 wavevectors that were calculated. The lowest calculated mode is 126i cm⁻¹ at A. It has 100% of its kinetic energy on O, and moves the atoms mostly perpendicular to c. O moves furthest. So the crystal would distort at 0 K, unless zero-point motion prevents it. Heat can make such a structure stable, which harmonic phonons can't show."]}, "run_times": {"this_property": ["Our DFT code, r²SCAN single point (24 atoms, 72 k-points): 21 s on 4 vCPUs (AMD EPYC).", "Our DFT code, r²SCAN single point, 77 runs: from 14 s (24 atoms, 72 k-points) to 56 s (48 atoms, 36 k-points) on 16 vCPUs, summing to 40 min.", "Our DFT code, r²SCAN DFPT permittivity and Born charges with their ground state (24 atoms, 75 k-points, further k-points of its own for the field's response): 28 s on 16 vCPUs (AMD EPYC).", "phonopy, phonon spectrum and thermal properties from given force constants (24 atoms): 9 s on 4 vCPUs (AMD EPYC).", "phonopy, phonon density of states from given force constants (24 atoms): 4 s on 4 vCPUs (AMD EPYC).", "Together these used 11 vCPU-hours."]}}